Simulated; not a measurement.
{"property": "capture of carriers at a defect's level", "host": "diamond", "formula": "C", "space_group": "Fd-3m", "defect": "Pt on a site of C", "symbol": "Pt_C", "level": "(+2/+1)", "series": ["Capture at the levels of Pt_C in diamond", "Capture at the (+2/+1) level of Pt_C in diamond, alone and with a neighbouring defect", "Capture at the (+2/+1) level of defects on a site of C in diamond", "Capture at the (+2/+1) level of Pt on a group-IV site, in several hosts"], "method": "Every value is calculated by DFT, and not measured, in our plane-wave PAW DFT code. Each is under its method's name: the screened hybrid HSE06; DD-r²SCAN, which is r²SCAN with a share of 1/ε∞ = 0.173 of unscreened exact exchange; the middle-range hybrid HISS; or plain r²SCAN, whose gap is too narrow. The cell has 216 sites, on r²SCAN's lattice, with a shifted 2×2×2 k-mesh and smooth cutoffs centred on 390 eV (HSE06 and HISS) and 570 eV (DD-r²SCAN and r²SCAN). Each charge's start came from a search of many sites, shapes and spins in r²SCAN and HSE06. HSE06 relaxed those starts. To find two states that a downhill path joins, one charge's structure is then given the other charge and relaxed. Each method relaxed both states at those spins, and followed each along the line through the minima, with closed shells kept unpolarised. Lower electronic states were searched for at both minima's structures, and not at the other points. The points take a looser SCF tolerance than the default, which moved a test's energy by under 0.2 meV. Where the carrier leaves its orbital on the defect, the difference of the two curves is extended as a straight line. Levels have Kumagai and Oba's correction (Phys. Rev. B 89, 195205), and count from that method's own band edges. Cross-sections follow Alkauskas, Yan and Van de Walle (Phys. Rev. B 90, 075202), on each method's anharmonic curves. All take HSE06's electron–phonon coupling with the bands within 26 meV of the edge, uncorrected for the cell's charge, and a point charge's Sommerfeld factor at HSE06's harmonic mean mass. That analysis is by our own code. There is no spin–orbit coupling, dispersion term, vibrational entropy or narrowing of the gap by vibrations.", "lab_check": {"result": "This kind missed most of the marks that were set before it was compared with measurements. Only its levels passed. The figures are HSE06's, mostly for Si, Ge and GaN, and no gate oxide or silicon nitride was checked.", "levels": "Passed in HSE06 and DD-r²SCAN, and missed in the other two. 55 of 57 were found, and missed by 0.13 eV on average (10% of the gap), and by up to 0.67. DD-r²SCAN's missed by 0.13, HISS's by 0.18 and r²SCAN's by 0.28. Differences within a host missed by 0.14 eV, which is 90% of their mean size, though those over 0.2 eV had the right sign in 93% of pairs. The only three in oxides (Ga₂O₃ and ZnO) were all about 0.4 eV too shallow (34 to 71% of their depth). HSE06's gaps of GaN and AlN are 8% too narrow, and the other hybrids' 5 to 16% too wide. Oxides' gaps may be further off.", "relaxation_energies": "Missed. 20 were too large by 0.17 eV on average (53% of the measured mean), as an offset and not a factor, and the other hybrids' were larger still. In GaN about 0.07 eV of that comes from how the measured ones are defined. Changes within a host were good to 28%, and those over 0.1 eV had the right sign in 96% of pairs. Ten phonon energies were 37% too low, largely as they leave out the ions beyond the cell.", "light": "Missed. All 16 energies were too low, by 0.45 eV on average (17%; DD-r²SCAN's missed by 12% and HISS's by 11%) and by up to 1.3 in ZnO, though changes over 0.2 eV within a host all had the right sign. Ten widths in GaN were within 11% on average, but their order was unreliable.", "cross_sections": "Missed badly. 30 of 44 got a value. The 16 that release under three times their relaxation energy were off by a median factor of 10, and by up to 10⁵. The other 14 were off by a median factor of about 6,000, and by up to 10¹⁰ or more, nearly all too low, as were all 7 at attractive centres.", "barriers": "Missed. The cross-sections' own had a value for only 11, which missed by 0.02 eV on average, or as much as their size. Of the 16 classical barriers on the curves, 8 were under 0.1 eV, and the rest were 0.12 to 2.3 eV. So a high barrier or a small cross-section here doesn't show that the real capture is slow."}, "known_error": "A random sample, of 69 levels of 25 defects, was repeated in HSE06 in a cell about twice as large, at one k-point. In gaps over 2 eV the levels moved by 0.3% of the gap on average, the relaxation energies by 1.5% of their mean and the barriers by 5% of theirs. In narrower gaps those were 1.3%, 7% and 27%, the last mostly in a few cases. Cross-sections typically moved under twofold, but at worst by over 10⁵ (in Ge). By the later, fuller set of those repeats, about one in nine distances between the minima, and one in seven Huang–Rhys factors, moved by 10% or more. Searching 26 crossings in all coordinates changed their barriers by about 20% of their mean, and lowered 5 by over 0.1 eV. In a small cell, VASP's HSE06 repeated 172 sums of the two relaxation energies to 0.3% of their mean in the wider gaps, and to 0.5% in the narrower. In one more it ended in another electronic state, and was 55% higher. A barrier that rests on an extended curve is rough. Searching 47 defects again, with three times the random moves, found a state that was over 0.1 eV lower at 5 of their 154 stable charges (3%), all in oxides.", "definitions": "Q is the mass-weighted distance along the straight line from the higher charge's minimum (x = 0) to the lower's (x = 1). A charge's relaxation energy is its energy at the other's structure above its own minimum. Its phonon energy is from the cell's curvature along Q about that minimum, and its Huang–Rhys factor counts the phonons in its relaxation. A barrier on the curves is the least classical energy at which the two states meet, with the carrier at its band's edge. Tunnelling or a crossing off the line can make a real activation energy far lower, and a repulsive centre's field adds to it. Marcus's is (released − λ)²/4λ, for the mean relaxation energy λ, where the two are within twofold. A capture is inverted if it releases more than the final charge's relaxation energy. Light's energies are vertical ones, between the level and that band's edge. They're given where they lie in the gap and both charges keep the carrier on the defect, and don't show that it glows. A width is at half height, for a Gaussian. It takes one vibration along the line for all those in the cell, and so is narrower than they would give wherever soft and stiff ones both take part. A cross-section is for direct capture by many phonons alone, into one final structure, and is the coefficient over √(3kT/m), with the density-of-states mass. It leaves out capture through excited or hydrogen-like states, other vibrations, Auger capture and light, so a real one can be far larger. The carrier is taken to be in its band, though many oxides trap holes by themselves. A host's atom between the sites, with an empty site beside it, has sometimes just swung aside by about 1 Å, with its bonds whole. A small v is a vacancy.", "notes_with_values_in_HSE06_unless_they_name_another_method": ["Some of these results are doubtful; see the notes after them."], "band_gap_eV": {"HSE06": 5.29, "DD-r²SCAN": 5.59, "HISS": 6.02, "r²SCAN": 4.36}, "level_above_valence_band_eV": {"HSE06": 1.17, "DD-r²SCAN": 1.29, "HISS": 1.38, "r²SCAN": 0.83}, "distance_between_the_minima_u½Å": {"HSE06": 1.62, "DD-r²SCAN": 1.59, "HISS": 1.68, "r²SCAN": 1.51}, "longest_move_of_an_atom_Å": {"HSE06": 0.11, "DD-r²SCAN": 0.11, "HISS": 0.12, "r²SCAN": 0.11}, "states": [{"charge": 2, "net_spin_μB": 0, "structure_in_HSE06": "One Pt lies on a 4-fold site of C, with 4 C at 1.85 Å.", "relaxation_energy_eV": {"HSE06": 0.28, "DD-r²SCAN": 0.29, "HISS": 0.3, "r²SCAN": 0.25}, "phonon_energy_meV": {"HSE06": 30, "DD-r²SCAN": 31, "HISS": 31, "r²SCAN": 31}, "Huang_Rhys_factor": {"HSE06": 9.2, "DD-r²SCAN": 9.1, "HISS": 9.9, "r²SCAN": 8.2}}, {"charge": 1, "net_spin_μB": 1, "structure_in_HSE06": "One Pt lies on a 4-fold site of C, with 7 C at 1.86 to 2.52 Å.", "relaxation_energy_eV": {"HSE06": 0.27, "DD-r²SCAN": 0.28, "HISS": 0.3, "r²SCAN": 0.23}, "phonon_energy_meV": {"HSE06": 29, "DD-r²SCAN": 30, "HISS": 30, "r²SCAN": 30}, "Huang_Rhys_factor": {"HSE06": 9.1, "DD-r²SCAN": 9.1, "HISS": 10.0, "r²SCAN": 7.7}}], "electron_capture": {"reaction": "Pt_C(+2) + e⁻ → Pt_C(+1)", "centre": "attractive", "energy_released_eV": {"HSE06": 4.12, "DD-r²SCAN": 4.29, "HISS": 4.64, "r²SCAN": 3.53}, "barrier_rests_on_an_extended_curve_in": "HSE06, DD-r²SCAN, HISS and r²SCAN", "barrier_on_the_curves_eV": {"HSE06": "over 2.5", "DD-r²SCAN": "over 2.5", "HISS": "over 2.5", "r²SCAN": "over 2.5"}, "Marcus's_barrier_eV": {"HSE06": "over 2.5", "DD-r²SCAN": "over 2.5", "HISS": "over 2.5", "r²SCAN": "over 2.5"}, "emitted_light_eV": {"HSE06": 3.85, "DD-r²SCAN": 4.02, "HISS": 4.34, "r²SCAN": 3.29}, "its_width_at_0_K_eV": {"HSE06": 0.2, "DD-r²SCAN": 0.21, "HISS": 0.22}, "absorbed_light_that_frees_the_carrier_eV": {"HSE06": 4.4, "DD-r²SCAN": 4.58, "HISS": 4.94, "r²SCAN": 3.78}, "doubts_on_the_cross_section": "In HSE06 the capture releases over three times its relaxation energy, where one vibration gives far too little, and other routes usually take over. An attractive centre often captures much faster through its hydrogen-like states.", "direct_multiphonon_cross_section_at_300_K_cm²": {"HSE06": "under 1e-24", "DD-r²SCAN": "under 1e-24", "HISS": "under 1e-24", "r²SCAN": "under 1e-24"}, "in_HSE06": {"coupling_eV_per_u½Å": 0.039, "coupling_taken_at": "Pt_C(+1)", "Sommerfeld_factor_at_300_K": 34.0}}, "hole_capture": {"reaction": "Pt_C(+1) + h⁺ → Pt_C(+2)", "centre": "repulsive", "energy_released_eV": {"HSE06": 1.17, "DD-r²SCAN": 1.29, "HISS": 1.38, "r²SCAN": 0.83}, "Marcus's_barrier_eV": {"HSE06": 0.75, "DD-r²SCAN": 0.92, "HISS": 0.96, "r²SCAN": 0.36}, "emitted_light_eV": {"HSE06": 0.9, "DD-r²SCAN": 1.01, "HISS": 1.08, "r²SCAN": 0.58}, "its_width_at_0_K_eV": {"HSE06": 0.21, "DD-r²SCAN": 0.22, "HISS": 0.22, "r²SCAN": 0.21}, "absorbed_light_that_frees_the_carrier_eV": {"HSE06": 1.44, "DD-r²SCAN": 1.57, "HISS": 1.68, "r²SCAN": 1.06}, "doubts_on_the_cross_section": "In HSE06 the capture releases over three times its relaxation energy, where one vibration gives far too little, and other routes usually take over.", "direct_multiphonon_cross_section_at_300_K_cm²": {"HSE06": "under 1e-24", "DD-r²SCAN": "under 1e-24", "HISS": "under 1e-24", "r²SCAN": 2.9e-22}, "in_HSE06": {"coupling_eV_per_u½Å": 0.028, "coupling_taken_at": "Pt_C(+1)", "Sommerfeld_factor_at_300_K": 0.00097}}, "agreement_between_methods": {"the_level_lies": {"in the gap's lower half": "HSE06, DD-r²SCAN, HISS and r²SCAN"}, "the_lower_barrier_on_the_curves_is": {"the hole's": "HSE06, DD-r²SCAN, HISS and r²SCAN"}, "the_electron's_capture_is": {"inverted": "HSE06, DD-r²SCAN, HISS and r²SCAN"}, "the_hole's_capture_is": {"inverted": "HSE06, DD-r²SCAN, HISS and r²SCAN"}, "range_of_λ_among_the_hybrids_as_percent_of_its_mean": 11}, "atoms_in_HSE06": {"orbital_that_takes_the_carrier": "By Löwdin's projections at x = 0.5 and one k-point, which can make like atoms differ, it has 38% on C1 (mostly p) and 23% on Pt1 (mostly d), and 3% on the half of the atoms that is furthest from the defect.", "bonds_and_near_distances_that_change_most_Å_from_+2_to_+1": ["C5–Pt1 2.581 → 2.517", "C8–Pt1 2.581 → 2.518", "C10–Pt1 2.581 → 2.518", "C6–C3 1.506 → 1.485", "C7–C2 1.506 → 1.486", "C9–C4 1.506 → 1.486"], "columns": "atom | place at x = 0, in Å from the defect's middle | move to x = 1, in Å | moments at x = 0 and 1, in μB", "nearest_atoms": ["Pt1 | 0.00 0.00 0.00 | 0.06 -0.06 -0.06 | 0.00 0.27", "C1 | 1.07 -1.07 -1.07 | 0.07 -0.07 -0.07 | 0.00 0.26", "C2 | -1.07 1.07 -1.07 | 0.00 0.00 0.06 | 0.00 0.03", "C3 | 1.07 1.07 1.07 | -0.06 0.00 0.00 | 0.00 0.03", "C4 | -1.07 -1.07 1.07 | 0.00 0.06 0.00 | 0.00 0.03", "C5 | 1.82 -0.01 -1.82 | 0.01 -0.01 -0.01 | 0.00 0.02", "C6 | 0.01 1.82 1.82 | -0.01 0.01 0.01 | 0.00 0.02", "C7 | -1.82 1.82 -0.01 | -0.01 0.01 0.01 | 0.00 0.02", "C8 | 1.82 -1.82 -0.01 | 0.01 -0.01 -0.01 | 0.00 0.02", "C9 | -1.82 -0.01 1.82 | -0.01 0.01 0.01 | 0.00 0.02", "C10 | 0.01 -1.82 -1.82 | 0.01 -0.01 -0.01 | 0.00 0.02"]}, "curves_in_HSE06": {"columns": "x | Q in u½Å | the cell's energy in eV above its own minimum, of Pt_C(+2) | of Pt_C(+1). Brackets mark a point that the curve leaves out, as one charge's electrons are changing their state there or before it, and a dash one that wasn't obtained.", "points": ["-2.89 | -4.69 | 2.595 | –", "-2.14 | -3.47 | 1.404 | –", "-1.42 | -2.31 | 0.609 | –", "-0.70 | -1.14 | 0.146 | (0.285)", "0.00 | 0.00 | 0.000 | 0.269", "0.25 | 0.41 | 0.018 | 0.152", "0.50 | 0.81 | 0.070 | 0.068", "0.75 | 1.22 | 0.156 | 0.017", "1.00 | 1.62 | 0.276 | 0.000", "1.72 | 2.79 | 0.800 | 0.144", "2.46 | 3.99 | 1.625 | 0.611", "3.18 | 5.17 | 2.734 | 1.415", "3.92 | 6.36 | 4.191 | 2.614"]}, "host_crystal": {"primitive_cell_Å": ["0.0000 1.7799 -1.7799", "-1.7799 -1.7799 0.0000", "0.0000 1.7799 1.7799"], "supercell_matrix": [[-3, 0, 3], [-3, 0, -3], [-3, -6, -3]], "nearest_image_Å": 10.7, "means_over_directions_in_r²SCAN": {"optical_permittivity": 5.78, "static_permittivity": 5.78}, "masses_of_one_band_and_valley_in_HSE06": {"electron": {"density_of_states": 0.48, "harmonic_mean": 0.37}, "hole": {"density_of_states": 0.61, "harmonic_mean": 0.33}}}, "notes_on_the_results": {"notes_with_values_in_HSE06_unless_they_name_another_method": ["In r²SCAN the carrier changes its orbital on the defect between the minima. The curves keep to one orbital, so barriers beyond that change are less sure."]}, "run_times": ["HSE06 relaxation and search for lower electronic states in our DFT code, 3 runs (216 atoms): 20 to 25 s each on one H100.", "HSE06 in our DFT code: both charges' relaxations, the points of both curves, and the searches for lower electronic states (216 atoms): 245 s on one H100.", "HSE06 relaxation of the perfect supercell, and band edges in the primitive cell, in our DFT code (216 atoms): 9 s on one H200.", "HSE06 electron–phonon couplings with the band edges in our DFT code (216 atoms): 75 s on one H100.", "DD-r²SCAN in our DFT code: both charges' relaxations, the points of both curves, and the searches for lower electronic states (216 atoms): 402 s on one H100.", "DD-r²SCAN relaxation of the perfect supercell, and band edges in the primitive cell, in our DFT code (216 atoms): 15 s on one H100.", "HISS in our DFT code: both charges' relaxations, the points of both curves, and the searches for lower electronic states (216 atoms): 232 s on one H100.", "HISS relaxation of the perfect supercell, and band edges in the primitive cell, in our DFT code (216 atoms): 27 s on one H200.", "r²SCAN in our DFT code: both charges' relaxations, the points of both curves, and the searches for lower electronic states (216 atoms): 1,731 s on 32 vCPUs (AMD EPYC 9755).", "r²SCAN relaxation of the perfect supercell, and band edges in the primitive cell, in our DFT code (216 atoms): 71 s on 32 vCPUs (Intel Xeon)."]}